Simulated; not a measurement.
{"formula": "Al", "space_group": "Pm-3n", "property": "optical response and colour of a metal", "method": {"name": "r²SCAN", "program": "dft", "known_error": "In our tests on 21 metals, its reflectance near 633 nm missed the measured one by 4 percentage points in the median, but by 19 to 28 in copper, TiN and AuAl₂, and in an earlier test by 38 in VN."}, "notes": ["The spectrum is that of independent particles, without local fields or spin–orbit coupling. The free electrons' damping isn't calculated, but taken as 0.1 eV. The transitions between bands are smeared by 0.1 eV, and their lifetimes, which would smooth peaks and dips, are left out.", "A reflectance is a flat surface's at normal incidence, and the colour is that of its mirror reflection in daylight. They and ε are means over polarisations. The film is free-standing and has that mean ε, and the sunlight is AM1.5G. The sphere is far smaller than the wavelength, and a value for a range is a mean over photon energy.", "The lowest plasmon is taken as the first energy at which ε₁ rises through zero with an ε₂ under 2, or under 5 if that zero is sharp. The strongest peak of energy loss can lie far higher. Over 8 eV ε₁ often grazes zero, so the plasmon can be many eV wide, and another zero could have counted. Its energy hasn't been tested against measurement."], "caution": "The crystal's structure or ground state is in some doubt; see the notes after the results.", "values": {"unscreened_plasma_energy_of_free_electrons_eV": 10.06, "lowest_plasmon_eV": 15.9, "interband_onset_eV": null, "reflectance_percent": {"450 nm": 92, "550 nm": 92, "633 nm": 93, "650 nm": 93}, "permittivity_at_633_nm": {"ε1": -58, "ε2": 18}, "interband_ε2": {"0.5 eV": 297, "0.75 eV": 180, "1 eV": 113, "1.25 eV": 67, "1.5 eV": 34, "2 eV": 16, "3 eV": 5.4, "5 eV": 1.3}, "plasmonic_quality_−ε1/ε2_at_633_nm": 3.2, "colour_CIELAB": {"L*": 97, "a*": 0, "b*": 0, "C*": 0}, "sunlight_absorbed_by_an_opaque_piece_percent": 8, "daylight_through_a_10_nm_film_percent": 8, "absorption_of_a_small_sphere_in_water_um2_per_um3": {"400 to 700 nm": 2.1, "700 to 1350 nm": 0.51}, "mean_interband_ε2_from_800_to_2500_nm": 126}, "measured": ["Measured on Al (Fm-3m): plasma energy 12.5 eV (Drude fit to optical data).", "Measured on Al (Fm-3m): plasma energy 15.3 eV (Drude fit to optical data).", "Measured on Al (Fm-3m): plasma energy 12.3 eV (Drude fit to optical data)."], "structure": {"cell": {"a": 5.073}, "sites": [["Al", "2a", 0, 0, 0], ["Al", "6c", 0.25, 0, 0.5]], "relaxed_in": "r²SCAN", "starting_structure": "a calculated one from the Open Quantum Materials Database"}, "ground_state": {"method": "r²SCAN", "program": "dft", "energy_above_hull_meV_per_atom": 93, "magnetic_order": "none"}, "notes_on_the_results": {"notes": ["With the transitions between bands, the lowest plasmon lies at 15.90 eV, where the mean ε₁ rises through zero and ε₂, with the free electrons' part, is 0.04.", "The mean ε₂ of the transitions between bands is already over 1 at 0.3 eV, the lowest energy that is looked at, so no onset is given. A clear window, in which it stays under 1 just above the plasmon, is looked for only where the plasmon lies under 5 eV.", "The absorption of a small sphere of it in water has no strong, clear peak between 0.5 and 5 eV, but rises to 22 μm² per μm³ by 5 eV. The sphere's plasmon needs ε₁ near −3.5 and a small ε₂.", "The remaining notes are on the crystal's structure and ground state.", "Another structure of this formula, a measured one (COD 9012002) in space group Fm-3m, lies 92 meV per atom below the crystal."]}, "run_times": {"this_property": ["r²SCAN single point with independent-particle optics (8 atoms, 500 k-points, 54 bands, k·p interpolation between the k-points): 44 s on 4 vCPUs (Intel Xeon)."]}}